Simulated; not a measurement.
{"formula": "Li2O", "space_group": "Fm-3m", "property": "spin–orbit splittings at the band edges", "method": {"name": "r²SCAN with spin–orbit coupling", "program": "dft", "known_error": "In our tests on 11 semiconductors with no atom heavier than tellurium, r²SCAN's split-off energies were typically 5% under the measured ones (in Carrier and Wei, arXiv:cond-mat/0403409), while its gaps are usually too narrow, and its spin splittings have had only one test against measurement (Sakano et al., arXiv:1205.3005)."}, "notes": ["The bands, and so the gap, were made self-consistent with spin–orbit coupling, with no atom moved.", "The crystal has an inversion, which with time reversal keeps every level twofold, so no band's spins are split.", "The remaining notes are on the crystal's structure and ground state.", "The gap in r²SCAN is typically 20 to 30% too narrow, by our tests."], "values": {"r²SCAN_gap_without_the_coupling_eV": 5.77, "r²SCAN_gap_with_the_coupling_eV": 5.76, "valence_top_at": "Γ", "conduction_bottom_at": "X", "valence_split_off_energy_eV": 0.033, "valence_spin_splitting_meV": 0, "valence_spin_splitting_coefficient_α_eV_Å": 0, "conduction_spin_splitting_meV": 0, "conduction_spin_splitting_coefficient_α_eV_Å": 0}, "measured": ["The measured band gap is 8 eV, at an unstated temperature, taken here to be of the form with space group Fm-3m (quoted by Das et al., arXiv:1807.05623, 2018).", "A measured gap includes the effects of vibrations and of spin–orbit coupling, which usually narrow it, and an optical one is lower again by the exciton's binding. Where the gap is indirect, a value that isn't said to be direct or indirect may be the lowest direct gap.", "Measured: band gap 8.0 eV (single crystal).", "Measured: band gap 8.0 eV.", "Measured: optical gap 6.6 eV (optical absorption)."], "structure": {"cell": {"a": 4.573}, "sites": [["Li", "8c", 0.25, 0.25, 0.25], ["O", "4a", 0, 0, 0]], "relaxed_in": "r²SCAN", "starting_structure": "a measured one from the Crystallography Open Database"}, "ground_state": {"method": "r²SCAN", "program": "dft", "energy_above_hull_meV_per_atom": 0, "magnetic_order": "none"}, "notes_on_the_results": {"notes": ["Without the coupling, the valence edge at Γ is a threefold level. With it, the edge there is fourfold, counting spins, and a twofold level lies 33 meV lower, which is the split-off energy.", "Without the coupling, the conduction edge isn't a threefold level that lies clear of the other bands, so it gets no split-off energy."]}, "run_times": {"this_property": ["r²SCAN+SOC single point with band energies (3 atoms, 7×7×7 k-mesh, with a search for the band edges): 7 s on 4 vCPUs (Intel Xeon)."]}}